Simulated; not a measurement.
{"formula": "IrSbS4", "space_group": "C2/m", "property": "infrared spectrum", "method": {"name": "r²SCAN+rVV10, from the harmonic vibrations at Γ and the Born charges, with the response to a field in r²SCAN", "program": "dft", "known_error": "In our tests of r²SCAN on 200 measured infrared and Raman lines of 41 crystals, half of the frequencies were within 1.6% and nine in ten within 7%, soft ones worst, but no intensity was compared with a measurement."}, "notes": ["By symmetry, the optical modes are 4Ag + 2Bg, seen in Raman spectra alone; and 3Au + 6Bu, seen in infrared spectra alone.", "Only a few kinds of bond are examined in naming a mode's motion, so it may also stretch others.", "The lines are at their harmonic, transverse frequencies. Stability away from Γ wasn't calculated. Intensities are areas, averaged over directions and for a mole of the formula as it's written. A relative one has the largest as 100, and is null where symmetry forbids the line. Brackets give the direction of the field that is absorbed. Only the main shares of the kinetic energy are given.", "The values leave out spin–orbit coupling.", "The remaining notes are on the crystal's structure and ground state.", "The gap in r²SCAN+rVV10 is typically 20 to 30% too narrow, by our tests."], "values": {"infrared_active_lines": 9, "strongest_line_cm-1": 253, "its_intensity_km_per_mol": 376, "total_intensity_km_per_mol": 1001, "highest_polar_longitudinal_frequency_cm-1": 365, "lines": [{"frequency_cm-1": 109, "symmetry": "Bu (⊥ b)", "relative_intensity": 3, "raman_active": false, "kinetic_energy": "Sb 47%, Ir 32%, S 21%"}, {"frequency_cm-1": 115, "symmetry": "Au (∥ b)", "relative_intensity": 47, "raman_active": false, "kinetic_energy": "Sb 62%, Ir 27%"}, {"frequency_cm-1": 196, "symmetry": "Bu (⊥ b)", "relative_intensity": 62, "raman_active": false, "kinetic_energy": "Sb 59%, S 23%, Ir 18%"}, {"frequency_cm-1": 239, "symmetry": "Bu (⊥ b)", "relative_intensity": 0, "raman_active": false, "kinetic_energy": "S 61%, Ir 38%", "motion": "stretches Ir–S"}, {"frequency_cm-1": 253, "symmetry": "Au (∥ b)", "relative_intensity": 100, "raman_active": false, "kinetic_energy": "S 82%", "motion": "stretches Sb–S"}, {"frequency_cm-1": 263, "symmetry": "Bg", "relative_intensity": null, "raman_active": true, "kinetic_energy": "S 100%", "motion": "stretches Sb–S"}, {"frequency_cm-1": 278, "symmetry": "Ag", "relative_intensity": null, "raman_active": true, "kinetic_energy": "S 100%"}, {"frequency_cm-1": 286, "symmetry": "Au (∥ b)", "relative_intensity": 10, "raman_active": false, "kinetic_energy": "S 79%, Ir 21%", "motion": "stretches Ir–S"}, {"frequency_cm-1": 297, "symmetry": "Bg", "relative_intensity": null, "raman_active": true, "kinetic_energy": "S 100%", "motion": "stretches Ir–S"}, {"frequency_cm-1": 298, "symmetry": "Bu (⊥ b)", "relative_intensity": 20, "raman_active": false, "kinetic_energy": "S 79%", "motion": "stretches Ir–S"}, {"frequency_cm-1": 318, "symmetry": "Ag", "relative_intensity": null, "raman_active": true, "kinetic_energy": "S 100%", "motion": "stretches Sb–S and Ir–S"}, {"frequency_cm-1": 330, "symmetry": "Bu (⊥ b)", "relative_intensity": 24, "raman_active": false, "kinetic_energy": "S 72%, Sb 19%", "motion": "stretches Sb–S"}, {"frequency_cm-1": 332, "symmetry": "Ag", "relative_intensity": null, "raman_active": true, "kinetic_energy": "S 100%", "motion": "stretches Sb–S"}, {"frequency_cm-1": 358, "symmetry": "Ag", "relative_intensity": null, "raman_active": true, "kinetic_energy": "S 100%", "motion": "stretches Ir–S"}, {"frequency_cm-1": 365, "symmetry": "Bu (⊥ b)", "relative_intensity": 1, "raman_active": false, "kinetic_energy": "S 87%", "motion": "stretches Sb–S"}]}, "structure": {"cell": {"a": 12.655, "b": 3.603, "c": 6.203, "beta": 117.77}, "sites": [["Ir", "2a", 0, 0, 0], ["Sb", "2d", 0, 0.5, 0.5], ["S", "4i", 0.1238, 0, 0.8083], ["S", "4i", 0.3874, 0, 0.7421]], "relaxed_in": "r²SCAN+rVV10", "starting_structure": "a calculated one from the Alexandria database"}, "ground_state": {"method": "r²SCAN+rVV10", "program": "dft", "energy_above_hull_meV_per_atom": 0, "magnetic_order": "none"}, "notes_on_the_results": {"notes": ["The Born charges, as means over directions and each element's atoms, are −0.65 for Ir, 4.24 for Sb and −0.90 for S. A line's dipole needn't follow from the mean Born charges, since their principal values run from −2.44 to 0.62 for Ir, from 1.51 to 5.75 for Sb and from −1.93 to 0.01 for S."]}, "run_times": {"this_property": ["r²SCAN+rVV10 finite-difference Γ-point phonons with their ground state (6 atoms, 200 k-points): 49 s on 16 vCPUs (AMD EPYC).", "r²SCAN DFPT permittivity and Born charges with their ground state (6 atoms, 200 k-points, further k-points of its own for the field's response): 26 s on 16 vCPUs (AMD EPYC).", "Together these used 20 vCPU-minutes."]}}